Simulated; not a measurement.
{"formula": "ScCo3C", "space_group": "Pm-3m", "property": "optical response and colour of a metal", "method": {"name": "r²SCAN", "program": "dft", "known_error": "In our tests on 21 metals, its reflectance near 633 nm missed the measured one by 4 percentage points in the median, but by 19 to 28 in copper, TiN and AuAl₂, and in an earlier test by 38 in VN."}, "notes": ["The spectrum is that of independent particles, without local fields or spin–orbit coupling. The free electrons' damping isn't calculated, but taken as 0.1 eV. The transitions between bands are smeared by 0.1 eV, and their lifetimes, which would smooth peaks and dips, are left out.", "A reflectance is a flat surface's at normal incidence, and the colour is that of its mirror reflection in daylight. They and ε are means over polarisations. The film is free-standing and has that mean ε, and the sunlight is AM1.5G. The sphere is far smaller than the wavelength, and a value for a range is a mean over photon energy.", "These are the figures of the magnetic order that is given, and can change much with that order. The plasma energy and colour can be far off if the moments are false.", "The lowest plasmon is taken as the first energy at which ε₁ rises through zero with an ε₂ under 2, or under 5 if that zero is sharp. The strongest peak of energy loss can lie far higher. Over 8 eV ε₁ often grazes zero, so the plasmon can be many eV wide, and another zero could have counted. Its energy hasn't been tested against measurement.", "The remaining notes are on the crystal's structure and ground state.", "r²SCAN puts the magnetic metals Cr, Fe and Co too low in energy beside many of their compounds, so one that has been made can seem unstable, most of all where that element is among its competing phases.", "r²SCAN can give a metal moments that are too large, or that the real one lacks, and can choose the wrong order."], "structure": {"cell": {"a": 3.832}, "sites": [["Sc", "1a", 0, 0, 0], ["Co", "3c", 0, 0.5, 0.5], ["C", "1b", 0.5, 0.5, 0.5]], "relaxed_in": "r²SCAN", "starting_structure": "a calculated one from the Materials Project"}, "values": {"unscreened_plasma_energy_of_free_electrons_eV": 3.31, "lowest_plasmon_eV": 15.89, "interband_onset_eV": null, "reflectance_percent": {"450 nm": 47, "550 nm": 48, "633 nm": 51, "650 nm": 49}, "permittivity_at_633_nm": {"ε1": 17, "ε2": 22}, "interband_ε2": {"0.5 eV": 23, "0.75 eV": 21, "1 eV": 13, "1.25 eV": 12, "1.5 eV": 12, "2 eV": 24, "3 eV": 17, "5 eV": 10}, "colour_CIELAB": {"L*": 75, "a*": 3, "b*": 2, "C*": 4}, "sunlight_absorbed_by_an_opaque_piece_percent": 53, "daylight_through_a_10_nm_film_percent": 23, "absorption_of_a_small_sphere_in_water_um2_per_um3": {"400 to 700 nm": 11, "700 to 1350 nm": 5.2}, "mean_interband_ε2_from_800_to_2500_nm": 16}, "ground_state": {"method": "r²SCAN", "program": "dft", "energy_above_hull_meV_per_atom": 84, "magnetic_order": "ferromagnetic"}, "notes_on_the_results": {"notes": ["The mean ε₁ first rises through zero at 0.90 eV, but with an ε₂ of 15 that is too damped to count as a plasmon. The lowest zero that is sharp, or has little loss, is the plasmon at 15.89 eV.", "Up to 8 eV, the mean ε₂ of the transitions between bands has local peaks of 24 at 2.0 eV and 9.0 at 7.7 eV. It is already over 1 at 0.3 eV, the lowest energy that is looked at, so no onset is given. A clear window, in which it stays under 1 just above the plasmon, is looked for only where the plasmon lies under 5 eV.", "Between 0.5 and 5 eV, a small sphere of it in water absorbs with its most prominent peak at 0.92 eV, where its cross-section for each volume is 6.2 μm² per μm³ and ε is 1.4 + 14i. By 5 eV that cross-section has risen further, to 48. The sphere's plasmon needs ε₁ near −3.5 and a small ε₂."]}, "run_times": {"this_property": ["r²SCAN single point with independent-particle optics (5 atoms, 2,048 k-points, 40 empty bands, spin-polarised): 2.5 min on 4 vCPUs (AMD EPYC)."]}}